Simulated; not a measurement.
{"material": "amorphous Zn₈₀Mg₁₁Ga₉ oxide", "nominal_atomic_percent": {"Ga": 4.4, "Mg": 5.38, "O": 51.1, "Zn": 39.12}, "how_its_cells_were_made": "The learned potential PET-MAD-S 1.6 cooled 6 melts of about 100 atoms (starting temperature 2300 to 2500 K) at 51 to 160 K/ps, with its pressure corrected to DFT's, to 45% of their starting temperature, and then to 300 K in a few ps. VASP, in r²SCAN+rVV10 without spin, then relaxed each glass's atoms and volume at 0 K. Springs kept the hot anions from pairing. So fast a quench leaves more disorder than a real glass has, and the composition may really crystallise or unmix.", "cells": 6, "density": {"method": "The volume that VASP's r²SCAN+rVV10 gave after the learned potential's quench.", "known_error": "It was 4% from the measured density (root mean square) in 45 oxide glasses and dense films.", "g_per_cm3": 5.18}, "thermal_conductivity": {"method": "Calculated by the harmonic theory of Allen and Feldman, in r²SCAN+rVV10 without spin, by our plane-wave PAW DFT code. That relaxed each cell's atoms again at its volume, to 0.003 eV/Å, and found its force constants by perturbation theory, at 500 eV and Γ. They were interpolated to 4×4×4 wavevectors, with the long-ranged forces of the Born charges. A mode's diffusivity sums its couplings to the others by the heat flux, and we gave that sum's delta function a Gaussian's standard deviation of 0.98 to 1 meV, which is four spacings of the lower half of the modes. The modes have Bose–Einstein statistics, and the structure is frozen at every temperature. Anharmonicity, the long free paths of sound waves, any electrons' heat and a film's interfaces are left out.", "known_error": "It usually reads low, and it failed its check on films. For about 55 bulk oxide glasses at room temperature, it gave a median 0.8 of the measured value, and 0.65 to 1.1 for eight in ten. About a quarter of those were measured as diffusivities, which we multiplied by our own heat capacities. For 19 oxide and nitride films the median was 0.8 too, but that range was 0.5 to 1.6, and it predicted the changes between one laboratory's films no better than assuming none. In–Zn and In–Ga–Zn oxides read 0.45 to 0.75, and no oxide of Hf or Zr could be checked. Other temperatures are nearly unchecked, and the cold values can be much lower still, as Si₃N₄'s was at 100 K.", "numerical_tests": "In tests on three to fourteen oxide cells each, other k-points, a higher cutoff or HSE06 moved the value at 300 K by under 2%. Twice the atoms moved Al₂O₃'s by 2%, and SiO₂'s by −1 ± 8%. VASP's force constants, with our own sum, agreed within 3% in two cells.", "at_300_k_w_per_m_k": 0.774, "its_standard_error_over_the_cells": 0.01, "by_cell_at_300_k_w_per_m_k": {"1": 0.744, "2": 0.746, "3": 0.8, "4": 0.829, "5": 0.77, "6": 0.755}, "thermal_diffusivity_at_300_k_mm2_per_s": 0.288, "by_temperature_w_per_m_k": {"100 K": 0.464, "150 K": 0.592, "200 K": 0.677, "250 K": 0.735, "300 K": 0.774, "400 K": 0.821, "500 K": 0.847, "600 K": 0.862}}, "minimum_thermal_conductivity": {"method": "Cahill and Pohl's formula, for comparison, with the speeds of sound from Voigt's averages of VASP's r²SCAN+rVV10 elastic constants. For those a learned potential proposed how the ions follow a strain.", "known_error": "For about 75 oxides and nitrides, the value at 300 K was a median 1.0 times the measured one, and 0.7 to 1.6 for eight in ten. Such cells' Young's moduli average about a fifth under the measured ones, so the speeds are probably a tenth low.", "longitudinal_and_transverse_speeds_km_per_s": [5.3, 2.59], "at_300_k_w_per_m_k": 0.97, "at_high_temperature_w_per_m_k": 1.1}, "thermodynamics": {"method": "Our harmonic sums over the same r²SCAN+rVV10 modes of our DFT code, at constant volume.", "known_error": "They weren't checked against measurements. They leave out anharmonicity, expansion, the glass transition and the configurational entropy.", "heat_capacity_j_per_g_k": {"100 K": 0.24, "150 K": 0.344, "200 K": 0.423, "250 K": 0.479, "300 K": 0.52, "400 K": 0.569, "500 K": 0.597, "600 K": 0.613}, "vibrational_entropy_at_300_k_j_per_k_and_mole_of_atoms": 22.6, "zero_point_energy_mev_per_atom": 60.2}, "vibrations": {"method": "Our sums over the same harmonic r²SCAN+rVV10 modes and Allen–Feldman diffusivities of our DFT code, with the cells pooled. A participation ratio is 1 where all atoms share a mode's energy equally.", "known_error": "They weren't checked against measurements. In four cells of various glasses, VASP's wavenumbers agreed within about 5 cm⁻¹ (root mean square). So small a cell describes the lowest band poorly, and overstates a localised mode's participation ratio.", "columns": ["per cent of the modes", "their mean diffusivity in mm²/s", "per cent of the conductivity at 300 K", "their mean participation ratio at Γ", "per cent of the infrared intensity at Γ, by the Born charges of every cell"], "by_wavenumber_per_cm": {"0 to 50": [1.7, 0.882, 6.4, 0.13, 0.1], "50 to 100": [10.6, 0.425, 19.5, 0.31, 1.1], "100 to 150": [13.9, 0.388, 22.9, 0.34, 1.6], "150 to 200": [9.5, 0.358, 14.1, 0.37, 2.3], "200 to 250": [7.7, 0.283, 8.7, 0.38, 3.9], "250 to 300": [6.5, 0.173, 4.3, 0.32, 5.3], "300 to 350": [6.7, 0.149, 3.6, 0.26, 10.9], "350 to 400": [6.5, 0.168, 3.7, 0.24, 17.2], "400 to 450": [6.6, 0.196, 4.1, 0.25, 20.3], "450 to 500": [6.9, 0.199, 3.9, 0.24, 14.3], "500 to 550": [6.8, 0.198, 3.6, 0.24, 9.1], "550 to 600": [6.5, 0.181, 2.8, 0.21, 5.7], "600 to 650": [5.4, 0.15, 1.8, 0.16, 4.3], "650 to 700": [3.2, 0.098, 0.6, 0.09, 2.6], "700 to 750": [1.5, 0.027, 0.1, 0.04, 1.2], "750 to 800": [0.1, 0.009, 0.0, 0.02, 0.1]}}, "dielectric_response": {"method": "Perturbation theory in r²SCAN+rVV10 by our DFT code, on a shifted 2×2×2 mesh, with the ions' part from the harmonic modes at Γ. One soft mode can dominate that part in a cell, so these are medians over every cell.", "known_error": "These weren't themselves checked against measurements. In 356 oxide cells both constants were a median 2% above those of a method in VASP, whose static constant erred by about 25% against measured oxides. That one was 1.6 to 1.8 times too high for five of nine films with much La or Zr, and only 0.4 to 0.6 of the four highest measured constants, those of Nb₂O₅, SrTa₂O₆, LaLuO₃ and a bismuth borate.", "electronic_dielectric_constant": 3.98, "static_dielectric_constant": 11.5, "mean_born_charges_e": {"Ga": 2.77, "Mg": 2.01, "O": -2.02, "Zn": 2.05}}, "notes_on_the_results": {"remarks": ["2 of the 6 melts showed Bragg peaks at first, and ended amorphous only when cooled again, faster."]}, "run_times": ["r²SCAN+rVV10 relaxation, perturbation theory with a field and Allen–Feldman sums in our DFT code, 6 runs (98 to 101 atoms): 568 to 723 s each on 16 vCPUs (AMD EPYC)."]}